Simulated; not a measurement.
{"formula": "Y3Mg2Ir2PdZn", "space_group": "Amm2", "property": "surface energy and work function", "of": {"face": "(0 1 1)", "terminations": ["YMgPd, with Zn at 1.56 Å beneath it as cut", "Mg, with Ir at 0.54 Å beneath it as cut"]}, "method": {"name": "r²SCAN on a slab", "program": "dft", "known_error": "In our r²SCAN tests, work functions were 0.2 eV too low on average and up to 0.7 (37 faces of 16 crystals), and five elements' mean surface energies within 21% of measurement; compounds' are untested."}, "notes": ["The surface stress is rough: in our test on one face of a metal, it went from 0.8 to 1.9 N/m with the mesh and the thickness.", "The cut breaks 13.9 Y–Mg (3.30 to 3.35 Å), 7.0 Mg–Pd (2.69 Å), 7.0 Y–Ir (2.99 Å), 3.5 Mg–Ir (2.79 Å), 3.5 Mg–Mg (3.08 Å), 3.5 Mg–Zn (3.15 Å) and 3.5 Y–Pd (3.20 Å) bonds per nm², for the two new faces together.", "The slab's two sides differ, so its energy and stress are their means, and any pair of numbers is in the order of the terminations.", "The slab is bare and stoichiometric. A learned potential (PET-OMat) chose its cut and starting positions, from which r²SCAN relaxed it, with its middle held. A reconstruction may have been missed, and no other thickness was tried.", "The values leave out spin–orbit coupling."], "values": {"mean_surface_energy_J_per_m2": 1.23, "work_function_eV": [3.35, 3.71], "mean_tensile_surface_stress_averaged_over_directions_N_per_m": 0.7, "outer_atoms_move_out_from_slab_middle_A": [{"Mg": 0.08, "Pd": -0.14, "Y": -0.17}, {"Mg": 0.08}]}, "structure": {"cell": {"a": 3.953, "b": 12.596, "c": 7.287}, "sites": [["Y", "2a", 0, 0, 0], ["Y", "4d", 0, 0.2029, 0.3594], ["Mg", "4e", 0.5, 0.1221, 0.6949], ["Ir", "4e", 0.5, 0.1672, 0.0699], ["Pd", "2a", 0, 0, 0.5613], ["Zn", "2b", 0.5, 0, 0.3181]], "relaxed_in": "r²SCAN", "starting_structure": "a calculated one from the Open Quantum Materials Database", "slab": {"atoms": 18, "thickness_A": 12.6, "surface_cell": {"a": 3.95, "b": 7.28, "gamma": 90.0}}}, "ground_state": {"method": "r²SCAN", "program": "dft", "energy_above_hull_meV_per_atom": 3, "magnetic_order": "none"}, "notes_on_the_results": {"notes": ["Another cut of this face gives 1.25 J/m², as the mean of its two sides."]}, "run_times": {"this_property": ["The learned potential PET-OMat, first guess at the structure, which DFT may not use (9 atoms): 9 s on 4 vCPUs (AMD EPYC).", "The learned potential PET-OMat, screening and relaxations of candidate slabs, 4 runs (at most 112 atoms): from 39 s (1 face) to 2.8 min (12 faces) on 16 vCPUs (AMD EPYC), summing to 5.5 min.", "r²SCAN relaxation in a fixed cell, 5 runs (cell with vacuum): from 34 s (18 atoms, 50 k-points, 4 steps) to 2.2 min (36 atoms, 30 k-points, 4 steps) on 16 vCPUs (Intel Xeon), summing to 6.7 min.", "r²SCAN single point, 10 runs: from 20 s (18 atoms, 112 k-points, cell with vacuum) to 2.5 min (54 atoms, 35 k-points, cell with vacuum) on 16 vCPUs, summing to 12 min.", "Together these used 6.4 vCPU-hours.", "These runs were for 5 cuts of its faces together."]}}